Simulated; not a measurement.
{"formula": "ZrCoZnIn", "space_group": "F-43m", "property": "optical response and colour of a metal", "method": {"name": "r²SCAN", "program": "dft", "known_error": "In our tests on 21 metals, its reflectance near 633 nm missed the measured one by 4 percentage points in the median, but by 19 to 28 in copper, TiN and AuAl₂, and in an earlier test by 38 in VN."}, "notes": ["The spectrum is that of independent particles, without local fields or spin–orbit coupling. The free electrons' damping isn't calculated, but taken as 0.1 eV. The transitions between bands are smeared by 0.1 eV, and their lifetimes, which would smooth peaks and dips, are left out.", "A reflectance is a flat surface's at normal incidence, and the colour is that of its mirror reflection in daylight. They and ε are means over polarisations. The film is free-standing and has that mean ε, and the sunlight is AM1.5G. The sphere is far smaller than the wavelength, and a value for a range is a mean over photon energy. The dip is the lowest clear local minimum from 390 to 750 nm, and its place is only rough.", "These are the figures of the magnetic order that is given, and can change much with that order. The plasma energy and colour can be far off if the moments are false. Its magnetic order, with its orbitals, has less symmetry than the structure, and so adds to any difference between polarisations. Domains, or warmth, would average that part out.", "The lowest plasmon is taken as the first energy at which ε₁ rises through zero with an ε₂ under 2, or under 5 if that zero is sharp. The strongest peak of energy loss can lie far higher. Over 8 eV ε₁ often grazes zero, so the plasmon can be many eV wide, and another zero could have counted. Its energy hasn't been tested against measurement.", "The remaining notes are on the crystal's structure and ground state.", "r²SCAN puts the magnetic metals Cr, Fe and Co too low in energy beside many of their compounds, so one that has been made can seem unstable, most of all where that element is among its competing phases.", "r²SCAN can give a metal moments that are too large, or that the real one lacks, and can choose the wrong order."], "caution": "The crystal's structure or ground state is in some doubt; see the notes after the results.", "values": {"unscreened_plasma_energy_of_free_electrons_eV": 1.99, "polarisation_of_plasmon_and_onset": "in the direction in which the crystal conducts best", "lowest_plasmon_eV": 14.32, "interband_onset_eV": null, "reflectance_percent": {"450 nm": 49, "550 nm": 48, "633 nm": 51, "650 nm": 51}, "permittivity_at_633_nm": {"ε1": 4.0, "ε2": 20}, "dip_in_reflectance": {"wavelength_nm": 570, "reflectance_percent": 47}, "interband_ε2": {"0.5 eV": 42, "0.75 eV": 23, "1 eV": 40, "1.25 eV": 38, "1.5 eV": 33, "2 eV": 19, "3 eV": 18, "5 eV": 11}, "colour_CIELAB": {"L*": 75, "a*": 1, "b*": 0, "C*": 1}, "sunlight_absorbed_by_an_opaque_piece_percent": 46, "daylight_through_a_10_nm_film_percent": 24, "width_of_hyperbolic_range_eV": null, "absorption_of_a_small_sphere_in_water_um2_per_um3": {"400 to 700 nm": 12, "700 to 1350 nm": 4.0}, "mean_interband_ε2_from_800_to_2500_nm": 34}, "structure": {"cell": {"a": 6.415}, "sites": [["Zr", "4a", 0, 0, 0], ["Co", "4c", 0.25, 0.25, 0.25], ["Zn", "4d", 0.75, 0.75, 0.75], ["In", "4b", 0.5, 0.5, 0.5]], "relaxed_in": "r²SCAN", "starting_structure": "a calculated one from the Open Quantum Materials Database"}, "ground_state": {"method": "r²SCAN", "program": "dft", "energy_above_hull_meV_per_atom": 121, "magnetic_order": "antiferromagnetic"}, "notes_on_the_results": {"notes": ["The free electrons' plasma energy is 1.99 eV (2.1 at 41° from b, 2.1 at 36° from c and 1.8 at 55° from c). The plasmon is given for light polarised in the direction in which the crystal conducts best. That polarisation's ε₁ first rises through zero at 0.21 eV, but with an ε₂ of 78 that is too damped to count as a plasmon. The lowest zero that is sharp, or has little loss, is the plasmon at 14.32 eV.", "Up to 8 eV, the mean ε₂ of the transitions between bands has a local peak of 39 at 1.1 eV. For light polarised in the direction in which the crystal conducts best, the ε₂ of the transitions between bands is already over 1 at 0.3 eV, the lowest energy that is looked at, so no onset is given. A clear window, in which it stays under 1 just above the plasmon, is looked for only where the plasmon lies under 5 eV.", "At 633 nm, depending on the polarisation, the reflectance runs from 50 to 53%, a contrast of 3 points.", "The absorption of a small sphere of it in water has no strong, clear peak between 0.5 and 5 eV, but rises to 48 μm² per μm³ by 5 eV. The sphere's plasmon needs ε₁ near −3.5 and a small ε₂.", "From 1.50 eV to 1.69 eV, ε₁ is negative for one polarisation and positive for another, and that is the widest of several such stretches. But to count as hyperbolic it has to be larger in size than ε₂ in both, and no such range is 0.05 eV wide. Within that stretch it comes nearest at 1.60 eV, where ε is −1.6 + 27i at 35° from a and 4.4 + 24i at 55° from a.", "The order of its spins splits polarisations that the structure makes alike, so its contrast between polarisations and any hyperbolic range may owe something to that order, and aren't given as values.", "The remaining notes are on the crystal's structure and ground state.", "In its magnetic order, a distortion strains the crystal by up to 0.3%, which is averaged out in the structure that is given."]}, "run_times": {"this_property": ["r²SCAN single point with independent-particle optics (8 atoms, 864 k-points, 115 bands, k·p interpolation between the k-points, spin-polarised): 78 s on 16 vCPUs (Intel Xeon)."]}}